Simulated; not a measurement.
{"material": "amorphous SiO₂/largely crystalline HfO₂ with an oxide layer of 50% Mo and 50% Ti", "family": "dipole layers between amorphous silica and largely crystalline hafnia", "design": {"dopant": "Mo", "codopant": "Ti", "share": 50}, "added_cations_1e14_per_cm2": {"Mo": 3.63, "Ti": 3.63}, "method": "Learned potentials made this structure. NEP89 quenched the two films, and PET-MAD relaxed them, and then, with every mass set to 25 u, melted the middle of the stack at 5000 K, held it at 3200 K for 4.5 ps, cooled it to 1400 K in 9 ps and then to 100 K, and relaxed it. r²SCAN at 500 eV (PAW, Γ point, dipole correction) then relaxed it for up to 12 steps, towards 0.12 eV/Å. Atoms tagged 0 stayed where the potentials put them, and those tagged 2 moved as one body. The undoped stacks' and crystalline oxides' values were calculated beforehand in the DFT code, with the same PAW files. A threshold shift is the vacuum step of a blank, which is the same stack with a layer of HfO₂, less this stack's.", "check_against_measurements": "This method missed its check: for six elements, differences between mean shifts were 0.32 V off, where 0.25 was allowed and predicting no change gives 0.44. That supports a large change's direction, and not its size. The other quantities are unchecked. No measured shift was compared for Mo. Measured with Ti alone, in other stacks: about +0.25 V for 1 nm of its oxide (Maeng et al., Applied Physics Letters 96, 082905, 2010).", "limits": "There is no silicon channel, gate metal or fixed charge, and the layer was put at the interface by hand. The potentials have no explicit long-range electrostatics. PET-MAD's energies favour large dipoles more than r²SCAN's do, so it probably exaggerates differences between layers. The slab's free faces can set its gap. The melt's height is fixed by an assumed volume for each oxide, which the added thickness mostly repeats.", "note": "This is one small glass. Its step scatters from glass to glass by 0.6 to 1.2 V, depending on the layer, so only the mean of many is a prediction. A state's shares are as the DFT code divides it among the atoms, and another division would give other shares.", "zero_of_the_shifts": "The blank only adds HfO₂ to HfO₂, which should shift nothing, yet its vacuum step lies 0.26 ± 0.05 V from that of the stack with no layer, for an unknown cause. So the zero of these shifts is unsure by about that much, and those from the blank were mostly more negative than the measured ones.", "threshold_shift_of_all_cells_V": {"mean": -0.268, "standard_error": 0.067, "cells": 127, "mean_from_the_stack_with_no_layer": -0.002}, "r2SCAN": {"vacuum_step_hafnia_less_silica_eV": -2.167, "slab_gap_eV": 2.908, "highest_filled_state_shares": {"Si": 0.01, "O": 0.94, "Hf": 0.02, "Ti": 0.02, "Mo": 0.01}, "lowest_empty_state_shares": {"Si": 0.02, "O": 0.36, "Hf": 0.0, "Ti": 0.06, "Mo": 0.56}, "threshold_shift_V": 0.473, "largest_force_left_eV_per_angstrom": 0.078, "dopants": {"Mo": {"effective_coordination_number": 4.25, "oxygen_bond_angstrom": 1.808, "share_of_its_oxygens_on_Si": 0.22, "share_of_its_oxygens_on_Hf": 0.28}, "Ti": {"effective_coordination_number": 4.46, "oxygen_bond_angstrom": 1.875, "share_of_its_oxygens_on_Si": 0.28, "share_of_its_oxygens_on_Hf": 0.44}}, "Si_O_Si_bridges": 42, "oxygens_on_one_Si": 12, "O_O_bonds": 0}, "structure_from_the_learned_potentials": {"cell_angstrom": [10.5, 10.5, 30.0], "elements": "Si O O O O O Si O O O O O Si Si O Si O O O Si O O O Si O Si Si Si O O Si Si O Si Si Si O O O Si Si O Si O O Si O O O O O Si O Si O O O O Si O Si O Si O O O O O O O O O O O O O O O Hf Hf O O O O O Hf Hf Hf Hf O O O O O O O Hf O Hf Hf O Hf O Hf Hf O O O O O Hf O O O O O O Hf O O O Hf O O Hf Hf O Hf O O Hf O Hf Hf O Hf O O O O O O Hf Hf O O Ti O O O O Mo Mo O Ti O Mo O O O O O O Ti O Ti O O O O O Mo", "tags": "1101111100111111100001001000011101100010000010000010101010100010111001111112221212212121112122112122222122211121121221121211111222122122111222111111111111111111111111111111", "positions_angstrom": [[10.229, 1.98, 11.808], [1.686, 5.464, 12.506], [5.498, 1.942, 7.86], [6.574, 8.312, 12.161], [8.772, 2.533, 12.148], [3.042, 6.945, 10.773], [2.233, 6.33, 9.484], [2.393, 6.949, 16.286], [8.62, 5.064, 6.76], [3.021, 6.167, 8.066], [0.962, 3.031, 12.046], [7.468, 4.79, 11.719], [6.514, 9.303, 10.82], [7.423, 3.35, 12.471], [1.769, 1.695, 14.436], [8.267, 3.689, 15.492], [4.89, 7.748, 16.026], [2.45, 4.68, 5.857], [6.457, 4.384, 8.089], [3.416, 8.642, 6.321], [3.221, 0.674, 7.5], [8.223, 5.837, 9.319], [1.993, 8.897, 7.117], [6.089, 3.212, 7.038], [9.966, 4.802, 11.001], [8.752, 9.887, 7.382], [2.376, 6.126, 6.551], [6.188, 8.374, 7.872], [5.011, 3.895, 6.034], [4.054, 1.809, 10.014], [2.335, 6.93, 12.249], [5.028, 1.565, 11.331], [9.232, 0.253, 6.083], [8.58, 5.588, 10.87], [0.991, 4.51, 11.388], [0.744, 7.982, 7.644], [3.233, 3.182, 7.853], [9.786, 8.64, 7.555], [1.04, 7.415, 9.153], [7.53, 5.58, 7.876], [8.826, 3.444, 6.661], [0.48, 1.343, 7.7], [0.002, 1.269, 6.14], [3.533, 9.895, 5.291], [1.769, 4.846, 9.985], [3.462, 3.5, 6.253], [7.404, 2.807, 6.19], [4.726, 8.61, 7.254], [8.807, 0.345, 8.701], [3.287, 2.171, 5.346], [7.171, 0.16, 14.278], [3.953, 1.818, 8.402], [2.164, 10.152, 12.481], [2.821, 0.724, 5.894], [3.245, 7.391, 13.482], [9.991, 2.781, 5.734], [6.201, 2.616, 11.686], [9.069, 2.975, 8.203], [8.228, 8.372, 12.074], [6.768, 6.92, 7.454], [9.789, 1.638, 8.76], [0.836, 6.633, 6.713], [5.1, 6.878, 17.359], [7.237, 9.408, 7.208], [5.652, 0.112, 11.03], [10.371, 1.722, 10.226], [8.842, 6.987, 11.599], [3.229, 7.18, 5.64], [1.272, 0.677, 5.38], [9.856, 3.535, 15.176], [7.391, 3.538, 14.096], [6.059, 8.549, 9.469], [0.742, 5.171, 20.792], [8.692, 5.378, 21.071], [0.582, 1.537, 17.426], [9.994, 5.359, 24.66], [1.937, 5.365, 24.699], [7.505, 3.617, 22.891], [2.202, 1.69, 18.814], [0.789, 0.11, 24.28], [2.096, 4.435, 16.305], [10.032, 3.609, 22.703], [1.938, 8.859, 24.699], [5.886, 2.066, 19.999], [4.739, 5.371, 24.641], [10.026, 0.368, 20.614], [3.37, 8.864, 23.165], [9.994, 3.656, 20.499], [1.018, 2.731, 15.874], [3.886, 8.817, 20.898], [4.74, 1.87, 24.643], [0.919, 10.339, 19.247], [10.031, 7.111, 22.703], [4.78, 7.116, 22.683], [0.762, 2.129, 20.227], [8.828, 0.4, 18.938], [8.622, 5.367, 23.187], [6.993, 0.061, 17.04], [8.622, 1.867, 23.187], [0.79, 7.112, 24.282], [7.507, 7.119, 22.892], [6.03, 0.119, 24.275], [4.739, 8.868, 24.639], [2.365, 8.78, 19.137], [0.791, 3.611, 24.282], [2.251, 0.111, 22.881], [4.779, 3.614, 22.686], [4.51, 3.45, 15.122], [9.018, 8.965, 20.864], [3.632, 5.416, 21.102], [6.032, 3.618, 24.274], [10.268, 6.502, 16.321], [6.359, 9.998, 19.585], [7.179, 5.369, 24.704], [3.489, 1.818, 21.05], [2.254, 3.614, 22.884], [9.994, 8.867, 24.659], [7.865, 8.81, 19.203], [6.744, 6.975, 17.759], [1.941, 1.86, 24.699], [8.873, 1.922, 21.138], [6.032, 7.119, 24.272], [8.295, 3.601, 19.138], [2.93, 2.116, 16.876], [4.854, 6.957, 20.581], [7.586, 5.514, 19.412], [7.921, 2.586, 16.627], [3.371, 1.864, 23.167], [7.182, 1.87, 24.709], [7.504, 0.12, 22.893], [4.48, 3.591, 20.487], [7.179, 8.87, 24.705], [3.37, 5.366, 23.167], [4.831, 0.274, 20.52], [2.251, 7.114, 22.88], [8.622, 8.87, 23.186], [1.253, 8.387, 20.72], [1.401, 6.889, 18.72], [1.089, 9.042, 14.642], [4.778, 0.117, 22.686], [9.999, 1.861, 24.656], [10.03, 0.107, 22.7], [10.465, 6.91, 20.554], [7.318, 1.855, 18.395], [9.065, 6.834, 18.922], [9.087, 8.798, 17.476], [8.429, 6.936, 16.626], [8.154, 9.496, 10.867], [5.708, 5.074, 19.799], [4.14, 1.561, 12.662], [7.795, 8.081, 15.387], [0.558, 9.416, 13.071], [1.136, 5.822, 17.222], [9.585, 0.149, 15.734], [3.302, 8.11, 15.177], [5.543, 2.694, 17.525], [7.905, 9.976, 15.628], [0.36, 4.529, 18.196], [4.681, 5.326, 17.182], [0.993, 7.912, 12.106], [3.239, 3.44, 18.963], [10.35, 0.623, 12.673], [6.786, 7.355, 20.297], [0.019, 10.147, 17.433], [7.998, 5.216, 16.124], [3.049, 0.656, 13.746], [3.631, 9.901, 14.917], [1.519, 9.254, 17.234], [3.483, 0.106, 18.998], [4.24, 7.5, 18.642], [9.223, 8.872, 13.247], [4.188, 3.525, 16.769]]}, "structure_after_r2SCAN": {"cell_angstrom": [10.5, 10.5, 30.0], "elements": "Si O O O O O Si O O O O O Si Si O Si O O O Si O O O Si O Si Si Si O O Si Si O Si Si Si O O O Si Si O Si O O Si O O O O O Si O Si O O O O Si O Si O Si O O O O O O O O O O O O O O O Hf Hf O O O O O Hf Hf Hf Hf O O O O O O O Hf O Hf Hf O Hf O Hf Hf O O O O O Hf O O O O O O Hf O O O Hf O O Hf Hf O Hf O O Hf O Hf Hf O Hf O O O O O O Hf Hf O O Ti O O O O Mo Mo O Ti O Mo O O O O O O Ti O Ti O O O O O Mo", "tags": "1101111100111111100001001000011101100010000010000010101010100010111001111112221212212121112122112122222122211121121221121211111222122122111222111111111111111111111111111111", "positions_angstrom": [[10.152, 2.066, 11.81], [1.568, 5.588, 12.482], [5.498, 1.942, 7.86], [6.525, 8.312, 12.149], [8.716, 2.651, 12.178], [3.017, 6.981, 10.751], [2.223, 6.336, 9.471], [2.181, 7.215, 16.215], [8.62, 5.064, 6.76], [3.021, 6.167, 8.066], [0.904, 3.099, 12.044], [7.392, 4.858, 11.646], [6.451, 9.328, 10.83], [7.332, 3.437, 12.423], [1.569, 1.894, 14.391], [8.046, 3.874, 15.432], [4.686, 7.969, 15.906], [2.45, 4.68, 5.857], [6.457, 4.384, 8.089], [3.416, 8.642, 6.321], [3.221, 0.674, 7.5], [8.228, 5.886, 9.294], [1.993, 8.897, 7.117], [6.089, 3.212, 7.038], [9.917, 4.838, 10.972], [8.752, 9.887, 7.382], [2.376, 6.126, 6.551], [6.188, 8.374, 7.872], [5.011, 3.895, 6.034], [4.021, 1.81, 10.01], [2.249, 7.034, 12.187], [4.973, 1.592, 11.335], [9.232, 0.253, 6.083], [8.545, 5.64, 10.843], [0.938, 4.573, 11.377], [0.744, 7.982, 7.644], [3.233, 3.182, 7.853], [9.786, 8.64, 7.555], [1.023, 7.409, 9.149], [7.53, 5.58, 7.876], [8.826, 3.444, 6.661], [0.48, 1.343, 7.7], [0.002, 1.269, 6.14], [3.533, 9.895, 5.291], [1.751, 4.862, 9.99], [3.462, 3.5, 6.253], [7.404, 2.807, 6.19], [4.726, 8.61, 7.254], [8.807, 0.345, 8.701], [3.287, 2.171, 5.346], [6.956, 0.272, 14.117], [3.953, 1.818, 8.402], [2.071, 10.324, 12.476], [2.821, 0.724, 5.894], [3.14, 7.534, 13.415], [9.991, 2.781, 5.734], [6.166, 2.637, 11.628], [9.069, 2.975, 8.203], [8.173, 8.405, 12.064], [6.768, 6.92, 7.454], [9.789, 1.638, 8.76], [0.836, 6.633, 6.713], [4.82, 7.094, 17.236], [7.237, 9.408, 7.208], [5.563, 0.112, 11.09], [10.32, 1.757, 10.242], [8.812, 7.035, 11.578], [3.229, 7.18, 5.64], [1.272, 0.677, 5.38], [9.632, 3.75, 15.104], [7.196, 3.682, 14.033], [6.039, 8.578, 9.466], [0.366, 5.365, 20.633], [8.321, 5.6, 20.92], [0.292, 1.772, 17.327], [9.622, 5.563, 24.514], [1.565, 5.568, 24.553], [7.133, 3.82, 22.745], [1.9, 1.914, 18.746], [0.417, 0.313, 24.134], [1.892, 4.678, 16.157], [9.659, 3.812, 22.557], [1.566, 9.062, 24.553], [5.536, 2.282, 19.903], [4.366, 5.574, 24.495], [9.708, 0.567, 20.48], [2.997, 9.067, 23.019], [9.611, 3.847, 20.383], [0.796, 2.958, 15.792], [3.53, 9.026, 20.759], [4.368, 2.074, 24.497], [0.676, 10.616, 19.186], [9.659, 7.314, 22.557], [4.408, 7.319, 22.537], [0.403, 2.368, 20.116], [8.585, 0.601, 18.767], [8.25, 5.57, 23.041], [6.68, 0.262, 16.876], [8.249, 2.07, 23.041], [0.417, 7.315, 24.136], [7.135, 7.322, 22.746], [5.658, 0.322, 24.129], [4.367, 9.072, 24.493], [2.018, 8.997, 19.013], [0.418, 3.814, 24.136], [1.879, 0.314, 22.735], [4.407, 3.818, 22.54], [4.225, 3.623, 15.014], [8.655, 9.172, 20.718], [3.279, 5.628, 20.963], [5.659, 3.821, 24.128], [10.031, 6.776, 16.168], [6.074, 10.295, 19.432], [6.807, 5.572, 24.558], [3.114, 2.02, 20.883], [1.881, 3.818, 22.738], [9.622, 9.071, 24.513], [7.498, 9.011, 19.063], [6.452, 7.175, 17.65], [1.568, 2.064, 24.553], [8.505, 2.098, 20.995], [5.659, 7.322, 24.126], [7.95, 3.799, 19.014], [2.661, 2.334, 16.807], [4.514, 7.162, 20.443], [7.244, 5.706, 19.238], [7.686, 2.755, 16.546], [2.998, 2.067, 23.021], [6.809, 2.074, 24.563], [7.131, 0.324, 22.747], [4.144, 3.81, 20.354], [6.806, 9.073, 24.559], [2.997, 5.569, 23.021], [4.492, 0.492, 20.365], [1.878, 7.317, 22.734], [8.249, 9.073, 23.04], [0.872, 8.603, 20.577], [1.118, 7.063, 18.619], [1.004, 9.154, 14.59], [4.406, 0.32, 22.54], [9.626, 2.064, 24.51], [9.657, 0.311, 22.554], [10.105, 7.107, 20.406], [6.988, 2.027, 18.264], [8.752, 7.014, 18.747], [8.714, 9.014, 17.357], [8.202, 7.128, 16.542], [8.088, 9.55, 10.882], [5.383, 5.292, 19.701], [4.077, 1.684, 12.658], [7.524, 8.235, 15.276], [0.47, 9.515, 13.015], [0.891, 6.059, 17.083], [9.31, 0.322, 15.623], [3.097, 8.326, 15.066], [5.272, 2.926, 17.428], [7.636, 10.121, 15.511], [0.088, 4.731, 17.955], [4.423, 5.537, 17.052], [0.946, 8.058, 12.002], [2.919, 3.696, 18.837], [10.222, 0.703, 12.676], [6.44, 7.583, 20.15], [-0.366, 10.418, 17.355], [7.76, 5.383, 16.094], [2.894, 0.873, 13.732], [3.437, 10.128, 14.924], [1.068, 9.424, 17.191], [3.189, 0.313, 18.836], [3.945, 7.713, 18.506], [9.156, 8.906, 13.241], [3.904, 3.747, 16.656]]}, "run_times": ["melt and quench of 2 cells with the learned potential PET-MAD, 64 runs (172 atoms): 2,129 to 6,232 s each on 4 vCPUs (AMD EPYC, Intel Xeon).", "r²SCAN relaxation, 128 runs (172 atoms): 163 to 1,168 s each on 16 vCPUs (AMD EPYC, Intel Xeon).", "HSE06 single point, 4 runs (172 atoms): 788 to 1,011 s each on 16 vCPUs (AMD EPYC)."]}